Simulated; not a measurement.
{"formula": "LaZnCl5", "space_group": "C2/c", "property": "spin–orbit splittings at the band edges", "method": {"name": "r²SCAN with spin–orbit coupling", "program": "dft", "known_error": "In our tests on 11 semiconductors with no atom heavier than tellurium, r²SCAN's split-off energies were typically 5% under the measured ones (in Carrier and Wei, arXiv:cond-mat/0403409), while its gaps are usually too narrow, and its spin splittings have had only one test against measurement (Sakano et al., arXiv:1205.3005)."}, "notes": ["The bands, and so the gap, were made self-consistent with spin–orbit coupling, with no atom moved.", "The crystal has an inversion, which with time reversal keeps every level twofold, so no band's spins are split.", "Coordinates of k are in the reciprocal axes of the conventional cell.", "The remaining notes are on the crystal's structure and ground state.", "The gap of a halide in r²SCAN+rVV10 is typically 25 to 35% too narrow, by our tests."], "values": {"r²SCAN_gap_without_the_coupling_eV": 4.83, "r²SCAN_gap_with_the_coupling_eV": 4.76, "valence_top_at": "near k = (0.33, 0, −0.42)", "conduction_bottom_at": "zone-boundary point k = (1, 0, 0)", "valence_spin_splitting_meV": 0, "valence_spin_splitting_coefficient_α_eV_Å": 0, "conduction_spin_splitting_meV": 0, "conduction_spin_splitting_coefficient_α_eV_Å": 0}, "structure": {"cell": {"a": 10.537, "b": 9.086, "c": 10.347, "beta": 118.62}, "sites": [["La", "4c", 0.25, 0.25, 0], ["Zn", "4e", 0, 0.1687, 0.25], ["Cl", "4e", 0, 0.6666, 0.25], ["Cl", "8f", 0.1234, 0.3201, 0.175], ["Cl", "8f", 0.155, 0.0429, 0.4536]], "relaxed_in": "r²SCAN+rVV10", "starting_structure": "a calculated one from the Alexandria database"}, "ground_state": {"method": "r²SCAN+rVV10", "program": "dft", "energy_above_hull_meV_per_atom": 126, "magnetic_order": "none"}, "notes_on_the_results": {"notes": ["Without the coupling, neither edge is a threefold level that lies clear of the other bands, so no split-off energy is given."]}, "run_times": {"this_property": ["r²SCAN single point (14 atoms, 30 k-points): 16 s on 4 vCPUs (Intel Xeon).", "r²SCAN single point (14 atoms, 96 k-points): 12 s on 16 vCPUs (Intel Xeon).", "r²SCAN single point with band energies, 3 runs (14 atoms, 30 k-points): from 8 s (bands at 40 k-points) to 10 s (bands at 34 k-points) on 16 vCPUs (Intel Xeon), summing to 28 s.", "r²SCAN+SOC single point with band energies (14 atoms, 30 k-points, with a search for the band edges over many further k-points): 38 s on 16 vCPUs (Intel Xeon).", "Together these used 22 vCPU-minutes."]}}